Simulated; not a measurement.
{"formula": "Nb2PdIn", "space_group": "Pmma", "property": "orbital make-up of the electronic states", "method": {"name": "r²SCAN, with Löwdin's projections of the states", "program": "our DFT code", "known_error": "In our tests on 61 crystals, our DFT code and VASP agreed within 0.05 eV on a centre and 1 point on a share nine times in ten, but another choice of orbitals often changes a share by 10 to 60% of itself, and typically moves a centre by 0.1 eV, or by 0.3 for an early metal's d and 0.7 for a metal's p."}, "notes": ["Our DFT code projects the states on free atoms' orbitals, made orthogonal by Löwdin's method, and our own script averages over energy, so counts and shares are approximate.", "A shell's centre is the mean energy of the middle 80% of its filled states, over all its element's atoms, and its marks are the means around their 10% and 90% points. Its count includes its share of the bonds, so a formally empty shell has one too.", "Energies are from the Fermi level, and states are counted down to −12 eV, or −17 for Nb 4d, In 5s and In 5p. A shell may have gaps between its marks, so its centre is a mean and needn't be a level. Weight in a distant band can pull a mark far out, and the centre too.", "Densities of states are of both spins, and are converged to about 5%, except beside narrow peaks and in dips. Those at the Fermi level are averaged over about 0.1 eV, so beside a steep edge they take in its tail.", "The rest of the states lies in shells that aren't named, such as most elements' outer s, or in no orbital, as between the atoms. Most metals' empty p shells aren't projected on, so their neighbours' counts and shares take in part of that weight.", "These states are calculated without spin–orbit coupling, which would split In 5p."], "structure": {"cell": {"a": 4.419, "b": 3.454, "c": 9.311}, "sites": [["Nb", "2e", 0.25, 0, 0.1195], ["Nb", "2f", 0.25, 0.5, 0.8748], ["Pd", "2e", 0.25, 0, 0.6308], ["In", "2f", 0.25, 0.5, 0.3798]], "relaxed_in": "r²SCAN", "starting_structure": "a calculated one from the Alexandria database"}, "values": {"filled_shells": {"Nb 4d": {"electrons_per_atom": 4.2, "centre_eV": -2.02, "lower_mark_eV": -4.0, "upper_mark_eV": -0.6}, "Pd 4d": {"electrons_per_atom": 9.3, "centre_eV": -3.48, "lower_mark_eV": -4.7, "upper_mark_eV": -1.9}, "In 5s": {"electrons_per_atom": 1.0, "centre_eV": -6.45, "lower_mark_eV": -8.7, "upper_mark_eV": -1.8}, "In 5p": {"electrons_per_atom": 2.2, "centre_eV": -3.35, "lower_mark_eV": -6.8, "upper_mark_eV": -0.6}}, "states_at_the_fermi_level_per_eV_per_atom": 0.53, "mean_states_per_eV_per_atom_in_ranges_from_the_fermi_level": {"−1.5 to 0 eV": 0.76, "−0.3 to 0 eV": 0.54, "0 to 0.3 eV": 0.61, "0 to 1.5 eV": 0.52}, "shares_at_the_fermi_level_percent": {"Nb 4d": 59, "In 5p": 14, "Pd 4d": 11, "In 5s": 3, "the rest": 13}, "states_at_the_fermi_level_per_eV_per_atom_of_its_element": {"Nb 4d": 0.63, "Pd 4d": 0.24, "In 5s": 0.058, "In 5p": 0.3}}, "ground_state": {"method": "r²SCAN", "program": "our DFT code", "energy_above_hull_meV_per_atom": 0, "magnetic_order": "none"}, "notes_on_the_results": {"notes": ["Within 1.5 eV of the Fermi level the density of states, per eV and atom and averaged over about 0.1 eV, is highest (1.03) at −1.10 eV. Within 1.5 eV of the Fermi level it is lowest (0.33) at +1.30 eV."]}, "run_times": {"this_property": ["Our DFT code, r²SCAN single point with density of states (8 atoms, 320 k-points, 1,995-point k-mesh for the density of states): 19 s on 16 vCPUs (AMD EPYC)."]}}